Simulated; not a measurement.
{"formula": "Ta2Co2Pd", "space_group": "P4/mbm", "property": "altermagnetism and spin splitting", "method": {"name": "r²SCAN", "program": "The DFT code and BoltzTraP2 26.3.1", "known_error": "Its classing of a given order agreed with a second analysis for all 137 antiferromagnets in our tests, and r²SCAN overstated the largest splitting by 40% in the one metal that we set against photoemission (Yang et al., arXiv:2405.12575)."}, "notes": ["The remaining notes are on the crystal's structure and ground state.", "r²SCAN puts the magnetic metals Cr, Fe and Co too low in energy beside many of their compounds, so one that has been made can seem unstable, most of all where that element is among its competing phases.", "r²SCAN can give a metal moments that are too large, or that the real one lacks, and can choose the wrong order."], "structure": {"cell": {"a": 6.896, "c": 2.976}, "sites": [["Ta", "4g", 0.169, 0.669, 0], ["Co", "4h", 0.3698, 0.8698, 0.5], ["Pd", "2b", 0, 0, 0.5]], "relaxed_in": "r²SCAN", "starting_structure": "a calculated one from the Alexandria database"}, "values": {"is_altermagnet": true, "largest_spin_moment_within_a_sphere_μB": 0.58, "wave_type": "d", "mean_splitting_in_the_top_1_eV_of_filled_states_eV": 0.059, "mean_splitting_in_the_bottom_1_eV_of_empty_states_eV": 0.067, "largest_splitting_in_those_filled_states_eV": 0.43, "largest_spin_polarisation_of_a_current_percent": 32, "is_clearly_below_other_sorts_of_order": false, "best_other_order_less_best_altermagnet_meV_per_magnetic_atom": 2.8}, "ground_state": {"method": "r²SCAN", "program": "dft", "energy_above_hull_meV_per_atom": 57, "magnetic_order": "antiferromagnetic"}, "notes_on_the_results": {"notes": ["In the calculated order, spins are parallel out to 2.98 Å, and opposed in all of the Co–Co pairs at 3.82 Å and in none at 3.91 Å. The real crystal's pattern can be another.", "It is an altermagnet, of d-wave type. No translation or inversion takes one spin's atoms to the other's, but a fourfold rotation does. So the two spins' bands are split, with a sign that changes across two surfaces through Γ. Of the orders that were searched, the best that isn't an altermagnet lies 5.2 meV per Co higher. That compares the best order of each sort on the structure and k-points of the search's rougher runs, and so leaves out what each gains by relaxing. An order that alternates from cell to cell is no altermagnet. For each of the 5 distinct ways to double the cell, the one that is most like this order was also run, with no atom moved from this order's own relaxed structure. The lowest of those, which alternates across the (100) planes, lies within 4 meV per Co of it, which is too close to rank. Of the others, 2 couldn't be compared, since they turned into an altermagnet as the electrons converged. One more start in a doubled cell had only some of the spins alternate. Its cell and atoms were relaxed, after which its last run ends ferrimagnetic, and lies within 4 meV per Co of the altermagnet, which is too close to rank. The energy that is given for the best other order counts the lowest of the doubled cells too.", "The splittings leave out spin–orbit coupling, and are between each band and the same band of the other spin at its k-point. A mean splitting is over a mesh of 1,009 k-points that is skewed to keep off the planes where symmetry allows no splitting. The largest splitting found in the top 1 eV of the filled states is 0.43 eV, between −0.20 and +0.23 eV from the Fermi level, at a point near k = (0.25, 0.25, 0.36). Bands are paired in order of energy, which understates a splitting where they cross. By BoltzTraP2, at 300 K and with one relaxation time for both spins, a current is polarised by up to 32%, one way along [1 1 0] and the other way along [1 −1 0]. Here k is in the reciprocal axes of the conventional cell."]}, "run_times": {"this_property": ["r²SCAN single point with band energies (10 atoms, 600 k-points, bands at 504 k-points, spin-polarised): 36 s on 16 vCPUs (AMD EPYC).", "BoltzTraP2, band interpolation and Boltzmann transport for one spin (10 atoms, 9 bands, 246 irreducible k-points): 3 s on 16 vCPUs (AMD EPYC).", "r²SCAN single point (10 atoms, 320 k-points, spin-polarised): 31 s on 4 vCPUs (Intel Xeon).", "r²SCAN single point, 5 runs (20 atoms, 160 k-points, spin-polarised): 32 to 87 s each on 16 vCPUs (AMD EPYC), summing to 4.4 min.", "r²SCAN relaxation (20 atoms, 128 k-points, spin-polarised, 4 steps): 3.0 min on 16 vCPUs (Intel Xeon).", "r²SCAN single point (20 atoms, 160 k-points, spin-polarised): 5.7 min on 4 vCPUs (Intel Xeon).", "Together these used 2.5 vCPU-hours."]}}